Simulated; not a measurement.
{"series": "Capture at the levels of V_Hf in hafnon, HfSiO₄", "what_changes": "the charge", "about": "These values are gathered from the members' own records, and the series may have further members that aren't given here. A pair of members is compared in the methods that have both. The methods disagree on it if two put it in opposite orders, each by more than any stated margin, and it's otherwise too close to tell if one is within that margin. Signs are counted likewise. A percentage is null where the mean size is within the margin. Agreement between methods doesn't show that they're right.", "quantities": [{"quantity": "the level above the valence band, in eV", "methods_and_checks": ["DFT, in supercells of 120 to 224 sites, with the screened hybrid HSE06, r²SCAN with 1/ε∞ of exact exchange (DD-r²SCAN), the middle-range hybrid HISS and plain r²SCAN. Each has its own band edges and its own curves, along the line between the two charges' minima. A small v is a vacancy. HSE06's levels passed their lab check, missing 55 measured ones, mostly in Si, Ge and GaN, by 0.13 eV on average (10% of the gap), while HISS's and r²SCAN's failed it. HSE06's differences within a host missed by 0.14 eV, nearly their own mean size, its only three in oxides were about 0.4 eV too shallow, and no gate oxide or silicon nitride was checked."], "members": [{"member": "(+1/0)", "HSE06": 1.14, "DD-r²SCAN": 1.4, "HISS": 1.06, "r²SCAN": 1.01}, {"member": "(0/-1)", "note": "Its own record has further notes.", "HSE06": 2.52, "DD-r²SCAN": 2.79, "HISS": 2.62, "r²SCAN": 2.16}, {"member": "(-1/-2)", "HSE06": 5.16, "DD-r²SCAN": 5.68, "HISS": 5.63, "r²SCAN": 4.45}], "agreement": {"margin": 0.03, "all methods": {"on_each_member's_sign": {"agree": 3, "disagree": 0}, "on_each_pair's_order": {"agree": 3, "disagree": 0}}, "DD-r²SCAN against HSE06": {"on_each_member's_sign": {"agree": 3, "disagree": 0}, "on_each_pair's_order": {"agree": 3, "disagree": 0}, "mean_difference": 0.35, "mean_absolute_difference_as_percent_of_the_mean_size": 11.9, "mean_absolute_difference_in_changes_between_members_as_percent_of_their_mean_size": 6.5}, "HISS against HSE06": {"on_each_member's_sign": {"agree": 3, "disagree": 0}, "on_each_pair's_order": {"agree": 3, "disagree": 0}, "mean_difference": 0.163, "mean_absolute_difference_as_percent_of_the_mean_size": 7.4, "mean_absolute_difference_in_changes_between_members_as_percent_of_their_mean_size": 13.7}, "r²SCAN against HSE06": {"on_each_member's_sign": {"agree": 3, "disagree": 0}, "on_each_pair's_order": {"agree": 3, "disagree": 0}, "mean_difference": -0.4, "mean_absolute_difference_as_percent_of_the_mean_size": 13.6, "mean_absolute_difference_in_changes_between_members_as_percent_of_their_mean_size": 14.4}}}, {"quantity": "the mean of the two charges' relaxation energies, in eV", "methods_and_checks": ["DFT, in supercells of 120 to 224 sites, with the screened hybrid HSE06, r²SCAN with 1/ε∞ of exact exchange (DD-r²SCAN), the middle-range hybrid HISS and plain r²SCAN. Each has its own band edges and its own curves, along the line between the two charges' minima. A small v is a vacancy. These missed their lab check: 20 in HSE06, mostly in GaN, were too large by 0.17 eV on average (53% of their mean), as an offset and not a factor, though changes within a host were good to 28%."], "members": [{"member": "(+1/0)", "HSE06": 0.84, "DD-r²SCAN": 0.9, "HISS": 0.92, "r²SCAN": 0.75}, {"member": "(0/-1)", "note": "Its own record has further notes.", "HSE06": 1.22, "DD-r²SCAN": 1.26, "HISS": 1.31, "r²SCAN": 1.12}, {"member": "(-1/-2)", "HSE06": 1.25, "DD-r²SCAN": 1.3, "HISS": 1.32, "r²SCAN": 1.16}], "agreement": {"margin": 0.03, "all methods": {"on_each_member's_sign": {"agree": 3, "disagree": 0}, "on_each_pair's_order": {"disagree": 0}}, "DD-r²SCAN against HSE06": {"on_each_member's_sign": {"agree": 3, "disagree": 0}, "on_each_pair's_order": {"disagree": 0}, "mean_difference": 0.05, "mean_absolute_difference_as_percent_of_the_mean_size": 4.5, "mean_absolute_difference_in_changes_between_members_as_percent_of_their_mean_size": 4.9}, "HISS against HSE06": {"on_each_member's_sign": {"agree": 3, "disagree": 0}, "on_each_pair's_order": {"disagree": 0}, "mean_difference": 0.08, "mean_absolute_difference_as_percent_of_the_mean_size": 7.3, "mean_absolute_difference_in_changes_between_members_as_percent_of_their_mean_size": 4.9}, "r²SCAN against HSE06": {"on_each_member's_sign": {"agree": 3, "disagree": 0}, "on_each_pair's_order": {"disagree": 0}, "mean_difference": -0.0933, "mean_absolute_difference_as_percent_of_the_mean_size": 8.5, "mean_absolute_difference_in_changes_between_members_as_percent_of_their_mean_size": 2.4}}}, {"quantity": "the classical barrier to capturing an electron, in eV, where the level is in the gap and the curves give one under 2.5", "methods_and_checks": ["DFT, in supercells of 120 to 224 sites, with the screened hybrid HSE06, r²SCAN with 1/ε∞ of exact exchange (DD-r²SCAN), the middle-range hybrid HISS and plain r²SCAN. Each has its own band edges and its own curves, along the line between the two charges' minima. A small v is a vacancy. These missed their lab check: half of 16 in HSE06 were 0.12 to 2.3 eV where the measured activation energy is under 0.09, so a high one doesn't show that the real capture is slow."], "members": [{"member": "(+1/0)", "note": "HSE06's is over 2.5."}, {"member": "(0/-1)", "note": "Its own record has further notes. HSE06's is over 2.5. r²SCAN's rests on an extended curve."}, {"member": "(-1/-2)", "note": "HSE06's, DD-r²SCAN's, HISS's and r²SCAN's rest on an extended curve.", "r²SCAN": 0.03}]}, {"quantity": "the classical barrier to capturing a hole, in eV, where the level is in the gap and the curves give one under 2.5", "methods_and_checks": ["DFT, in supercells of 120 to 224 sites, with the screened hybrid HSE06, r²SCAN with 1/ε∞ of exact exchange (DD-r²SCAN), the middle-range hybrid HISS and plain r²SCAN. Each has its own band edges and its own curves, along the line between the two charges' minima. A small v is a vacancy. These missed their lab check: half of 16 in HSE06 were 0.12 to 2.3 eV where the measured activation energy is under 0.09, so a high one doesn't show that the real capture is slow."], "members": [{"member": "(+1/0)", "HSE06": 0.04, "DD-r²SCAN": 0.09, "HISS": 0.01, "r²SCAN": 0.03}, {"member": "(0/-1)", "note": "Its own record has further notes. HSE06's, DD-r²SCAN's, HISS's and r²SCAN's rest on an extended curve."}, {"member": "(-1/-2)", "note": "HSE06's is over 2.5."}]}]}